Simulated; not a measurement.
{"formula": "BaEuCu2S2F2", "space_group": "P4mm", "property": "orbital make-up of the electronic states", "method": {"name": "r²SCAN, with Löwdin's projections of the states", "program": "our DFT code", "known_error": "In our tests on 61 crystals, our DFT code and VASP agreed within 0.05 eV on a centre and 1 point on a share nine times in ten, but another choice of orbitals often changes a share by 10 to 60% of itself, and typically moves a centre by 0.1 eV, or by 0.3 for an early metal's d and 0.7 for a metal's p."}, "notes": ["Our DFT code projects the states on free atoms' orbitals, made orthogonal by Löwdin's method, and our own script averages over energy, so counts and shares are approximate.", "A shell's centre is the mean energy of the middle 80% of its filled states, over all its element's atoms, and its marks are the means around their 10% and 90% points. Its count includes its share of the bonds, so a formally empty shell has one too.", "What a shell has below the lowest energy that is counted, as in the 2s bands of N, O and F, is left out, so its count can be short.", "Energies are from the valence-band top, and states are counted down to −12 eV, or −17 for Ba 5p. A shell may have gaps between its marks, so its centre is a mean and needn't be a level. Weight in a distant band can pull a mark far out, and the centre too.", "The shares of the highest filled and the lowest empty state are means over any states that are degenerate with them. Those within 0.3 eV can differ, since a flatter band nearby can outweigh that state.", "The rest of the states lies in shells that aren't named, such as most elements' outer s, or in no orbital, as between the atoms. Most metals' empty p shells aren't projected on, so their neighbours' counts and shares take in part of that weight.", "The empty d shell of Ba is projected on for the shares, and not for the counts.", "The d shells of Ba and Eu are wide enough to take in part of the neighbours' states, so their weight in the filled states can be too high.", "These states are calculated without spin–orbit coupling, which would split Ba 5p and Eu 4f.", "The remaining notes are on the crystal's structure and ground state.", "r²SCAN can make the volume of a compound of divalent Eu 5% too small.", "r²SCAN puts europium's filled 4f states too high, so the real gap may be much wider than r²SCAN's.", "r²SCAN can choose the wrong magnetic order, or give one to a crystal that really has none."], "caution": "The crystal's structure or ground state is in some doubt; see the notes after the results.", "values": {"filled_shells": {"Ba 5p": {"electrons_per_atom": 5.9, "centre_eV": -14.46, "lower_mark_eV": -15.3, "upper_mark_eV": -13.0}, "Eu 5d": {"electrons_per_atom": 0.9, "centre_eV": -5.91, "lower_mark_eV": -7.8, "upper_mark_eV": -2.0}, "Eu 4f": {"electrons_per_atom": 7.0, "centre_eV": -0.13, "lower_mark_eV": -0.2, "upper_mark_eV": 0.0}, "Cu 3d": {"electrons_per_atom": 9.8, "centre_eV": -3.5, "lower_mark_eV": -5.3, "upper_mark_eV": -2.3}, "S 3p": {"electrons_per_atom": 5.0, "centre_eV": -5.24, "lower_mark_eV": -7.1, "upper_mark_eV": -2.2}, "F 2p": {"electrons_per_atom": 5.6, "centre_eV": -7.29, "lower_mark_eV": -7.9, "upper_mark_eV": -6.6}}, "shares_within_0.3_eV_of_the_valence_band_top_percent": {"Eu 4f": 98}, "shares_within_0.3_eV_of_the_conduction_band_bottom_percent": {"Ba 5d": 48, "Eu 5d": 6, "Cu 3d": 4, "S 3p": 3, "Eu 4f": 2, "F 2p": 1, "the rest": 36}, "shares_of_the_highest_filled_state_percent": {"Eu 4f": 98, "F 2p": 1}, "shares_of_the_lowest_empty_state_percent": {"Ba 5d": 53, "Eu 5d": 6, "Eu 4f": 6, "Cu 3d": 5, "F 2p": 1, "the rest": 30}, "other_spins_edge_below_the_valence_band_top_eV": 1.54, "other_spins_edge_above_the_conduction_band_bottom_eV": 0.02, "top_and_bottom_have_opposite_spins": false}, "structure": {"cell": {"a": 3.995, "c": 8.841}, "sites": [["Ba", "1a", 0, 0, 0], ["Eu", "1b", 0.5, 0.5, 0.3542], ["Cu", "2c", 0.5, 0, 0.663], ["S", "1a", 0, 0, 0.5125], ["S", "1b", 0.5, 0.5, 0.8183], ["F", "2c", 0.5, 0, 0.1904]], "relaxed_in": "r²SCAN", "starting_structure": "a calculated one from the Open Quantum Materials Database"}, "ground_state": {"method": "r²SCAN", "program": "our DFT code", "energy_above_hull_meV_per_atom": 47, "magnetic_order": "ferromagnetic", "kind_of_order_is_decided_in_this_method": false}, "notes_on_the_results": {"notes": ["The highest energy at which Ba 5p holds most of the states is −13.88 eV, and the next band begins 5.65 eV above that.", "The remaining notes are on the crystal's structure and ground state.", "The magnetic order is undecided, since the lowest states are too close to rank with confidence."]}, "run_times": {"this_property": ["Our DFT code, r²SCAN single point with density of states, 2 runs (8 atoms, 256 k-points, 1,372-point k-mesh for the density of states, spin-polarised): 42 to 82 s each on 16 vCPUs (Intel Xeon).", "Of these, the runs added for the analysis of the shells (methods run: r²SCAN) used 11 vCPU-minutes.", "Of these, the runs added for the analysis of the band edges (methods run: r²SCAN) used 22 vCPU-minutes.", "A calculation may also rest on runs that weren't added for it."]}}